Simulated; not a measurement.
{"step": "cyclo[CH(SiI)CHCHCHCH]* → (Cp)* + SiI*", "abbreviations": {"Cp": "cyclopentadienyl, C5H5"}, "face": "MnP-type RhSi(011)", "about": "Part of a network of reactions for the thermal atomic layer deposition of RhSi on itself. The slab was cut from the crystal at rev-vdW-DF2's lattice (a = 5.570, b = 3.107, c = 6.393 Å), and is 7.0 Å thick, with its lowest 50% of atoms held and Si outermost. In rev-vdW-DF2 it had the lowest surface energy of 38 endings of 9 low-index faces that aren't polar, each in its smallest cell, at chemical potentials midway between those of the film's equilibria with its two neighbouring solids. In rev-vdW-DF2's tests of this slab with Cl, CO and an adatom, a finer k-mesh than the energies' moved an energy of adsorption by up to 0.02 eV (1.2%), and more held layers by 0.05 eV (3.8%), where the percentages are of those energies' mean size. The film is taken to be this form of the crystal, though it may grow in another, or be amorphous.", "method": "Plane-wave PAW DFT in our DFT code. rev-vdW-DF2 made the structures and vibrations, from starts that learned potentials proposed, and r²SCAN+rVV10, optB88-vdW and RPBE are single points on those structures. optB88-vdW is close kin to rev-vdW-DF2, so their agreement shows little, and RPBE has no dispersion, so it binds large fragments too weakly. A star marks what is adsorbed. Each fragment is alone in its cell on a clean face, where a film that grows is crowded and rough. Energies are electronic, with no zero-point energy unless they say so. The slab is Rh48Si48, with its lowest 48 atoms held, in a cell of 1.58 nm² by 25 Å, with a dipole correction. Its k-mesh is 2×2 shifted for structures and 2×2 shifted for energies, which are extrapolated from a Gaussian smearing of 0.2 eV. Each energy had a search for lower electronic states. rev-vdW-DF2's also tested for a magnet, and the other methods have spin only where it found one. Wavenumbers are with the slab held still, so by the reduced mass the stretch of a bond to one of its atoms is too low, by up to about half where that atom is much the lighter. Reactants and products are each at their lowest found, and apart, from runs that aren't among those timed here. Atoms count as bonded within 1.22 times the sum of their covalent radii plus 0.1 Å, and hollows of different stacking aren't told apart.", "search": "The learned potential PET-MAD began 18 scans and 40 guesses with the bonds half made, and refined the lowest, which it also tried at 24 other places. Another learned potential climbed from 32 copies of the lowest tops. DFT tried 2 of the lowest paths, and a lower one may exist. Moves between sites and conformers are taken to be faster than the step. One calculator jumped between all these structures, which is the likely cause of any warning on its trajectory's energy.", "known_errors": ["Against 15 barriers of small molecules on Ru, Rh, Ir and NiAl, derived from measurements (three are those of functionals that match molecular beams, one of them RPBE), the mean absolute error was 0.41 eV (46% of the mean size) in rev-vdW-DF2, 0.50 (55%) in r²SCAN+rVV10, 0.35 (39%) in optB88-vdW and 0.16 (18%) in RPBE. On average rev-vdW-DF2 put the 7 from the gas 0.56 eV (77%) too low, the 5 splittings on the surface 0.29 eV (31%) too low and the 3 recombinations 0.28 eV (22%) too high. In rev-vdW-DF2, 29 differences between them of over 0.2 eV (0.87 on average) were 58% off, and 86% had the right sign. So rev-vdW-DF2 missed our pass mark (0.2 eV and 25%, with differences under 50% off and 85% right in sign). RPBE met it. Trends between faces are barely tested. No measured case had a halogen, a precursor or a large ligand, or was on Mo or a silicide.", "A random 162 steps were searched again on PET-MAD alone, about three times as hard and from another seed. In rev-vdW-DF2 its top was over 0.1 eV lower (about 14% of a typical barrier) in 24, and that much higher in 11. Only 10 of the lower ones were converged saddles that lead to the products, and those were at most 0.5 eV lower.", "As a test of the program alone, VASP made r²SCAN+rVV10 single points on the same structures for 1099 steps of smaller fragments without spin. Its barriers differed from our DFT code's by a mean 0.004 eV (0.6% of their mean size), and by at most 0.03."], "outcome": "The top is a saddle that was converged on DFT's forces, with a negative curvature along its mode. DFT relaxations from its two sides gave the structures before and after it. Those could stop at 0.05 eV/Å, so either may be a shelf and no true minimum.", "top_above_the_reactants_eV": {"rev-vdW-DF2": 0.69, "r²SCAN+rVV10": 0.76, "optB88-vdW": 0.72, "RPBE": 0.4, "range": "0.36 eV, 56% of their mean size (0.07 eV without RPBE)"}, "reaction_energy_eV": {"rev-vdW-DF2": 0.67, "r²SCAN+rVV10": 0.73, "optB88-vdW": 0.58, "RPBE": 0.02, "range": "0.71 eV, 142% of their mean size (0.15 eV without RPBE)", "signs": "too near zero to tell"}, "rates": {"about": "By transition-state theory, at kT/h over the highest in free energy of the top and the two sides, with no tunnelling, diffusion or count of equivalent paths. Where two fragments meet, a constant is per site, and is to be multiplied by both coverages. The adsorbate's atoms vibrate harmonically on a rigid slab, with imaginary modes and those under 50 cm⁻¹ raised to that, which understates the entropy of what is loosely bound.", "°C": [200, 300, 400], "forward": {"rev-vdW-DF2_zero_point_change_to_the_top_eV": -0.05, "rev-vdW-DF2_prefactor_over_the_top_at_300_°C_per_s": "1.5e+13", "log10_rate_constant_per_s": {"rev-vdW-DF2": [6.3, 7.6, 8.5], "r²SCAN+rVV10": [5.5, 6.9, 7.9], "optB88-vdW": [6.1, 7.4, 8.3], "RPBE": [9.4, 10.1, 10.6], "range": [3.9, 3.2, 2.7], "range_without_RPBE": [0.8, 0.7, 0.6]}}, "backward": {"rev-vdW-DF2_zero_point_change_to_the_top_eV": -0.04, "rev-vdW-DF2_prefactor_over_the_top_at_300_°C_per_s": "4.4e+11", "log10_rate_constant_per_s": {"rev-vdW-DF2": [11.9, 11.8, 11.8], "r²SCAN+rVV10": [11.7, 11.7, 11.7], "optB88-vdW": [10.6, 10.8, 10.9], "RPBE": [8.1, 8.7, 9.1], "range": [3.8, 3.1, 2.7], "range_without_RPBE": [1.3, 1.0, 0.9]}}}, "in_rev-vdW-DF2": {"apart": {"cyclo[CH(SiI)CHCHCHCH]*": "I to 1 Rh; Si to 2 Rh; C to 1 Si (×2); C to 1 Rh", "(Cp)*": "C to 1 Si", "SiI*": "Si to 3 Rh and 2 Si"}, "along_the_path": {"before": {"eV_against_the_top_on_the_structures_mesh": -0.13, "parting_Si2–C3_Å": 2.0, "bonded": "I to 1 Si; Si to 2 Rh and 2 Si; C to 1 Si; C to 1 Rh"}, "top": {"eV_against_the_top_on_the_structures_mesh": 0.0, "parting_Si2–C3_Å": 2.33, "bonded": "I to 1 Si; Si to 3 Rh and 2 Si; C to 1 Si (×2); C to 1 Rh"}, "after": {"eV_against_the_top_on_the_structures_mesh": -0.11, "parting_Si2–C3_Å": 2.98, "bonded": "I to 1 Si; Si to 3 Rh and 2 Si; C to 1 Si (×2); C to 1 Rh"}}, "at_the_top": {"bonds_to_the_slab_Å": {"I1–Si(s)": [2.76], "Si2–Rh(s)": [2.3, 2.45, 2.89], "Si2–Si(s)": [2.67, 2.8], "C5–Si(s)": [1.94], "C7–Rh(s)": [2.23], "C9–Si(s)": [2.06]}, "own_bonds_Å": {"I1–Si2": 2.83, "Si2–C3": 2.33, "C3–C5": 1.51, "C5–C7": 1.52, "C7–C9": 1.51, "C3–C11": 1.4, "C9–C11": 1.44}, "bader_charge_e": -0.61, "bader_charges_e": {"I1": -0.36, "Si2": 0.76, "C3": -0.2, "C5": -0.56, "C7": -0.1, "C9": -0.42, "C11": -0.02}, "work_function_eV": {"clean": 4.84, "with_it": 4.35}, "d_band_centre_of_the_bonded_atoms_when_clean_eV": -2.06, "largest_move_of_a_slab_atom_Å": 0.19, "wavenumbers_cm-1": "107i 31 40 93 111 156 165 228 257 293 335 347 560 613 700 749 770 798 823 880 894 901 959 985 1026 1051 1185 1206 1249 1329 1407 2979 3016 3032 3066 3094", "structure_Å": "I1 0.00 0.00 2.77; Si2 1.75 -1.34 0.99; C3 2.81 -2.56 2.66; H4 2.78 -1.71 3.34; C5 4.07 -3.04 1.99; H6 5.00 -2.83 2.55; C7 3.82 -4.49 1.63; H8 4.60 -5.22 1.90; C9 2.41 -4.79 2.07; H10 2.17 -5.79 2.47; C11 1.92 -3.64 2.77; H12 0.94 -3.59 3.26; Si(s) -0.56 0.65 0.15; Si(s) 1.19 -0.45 -1.47; Rh(s) 1.86 -2.76 -0.82; Rh(s) -0.71 -1.67 -0.51; Rh(s) 3.39 -0.20 -0.43; Si(s) 4.21 -2.39 0.17; Rh(s) 3.87 -4.75 -0.59; Si(s) 1.60 -4.97 0.18"}}, "notes": ["Past the top further bonds part, to give (Cp)* + I* + Si*, so the path doesn't end at the equation's products, and any backward rate follows only from detailed balance."], "run_times": ["a search for a fragment's poses with the learned potential PET-MAD (108 atoms): 843 s on 16 vCPUs (AMD EPYC).", "a search for a step's saddles with the learned potential PET-MAD (108 atoms): 878 s on 16 vCPUs (AMD EPYC).", "rev-vdW-DF2 search for a saddle and its ends in our DFT code, with the learned potential PET-MAD choosing the steps, 2 runs (108 atoms): 500 to 1,670 s each on 16 vCPUs (AMD EPYC, Intel Xeon).", "rev-vdW-DF2 relaxation of a slab in our DFT code (96 atoms): 34 s on 16 vCPUs (AMD EPYC).", "rev-vdW-DF2 single point on a slab in our DFT code, with a search for lower electronic states, 3 runs (96 to 108 atoms): 30 to 303 s each on 16 vCPUs (AMD EPYC).", "r²SCAN+rVV10 single point on a slab in our DFT code, with a search for lower electronic states, 2 runs (96 to 108 atoms): 138 to 196 s each on 16 vCPUs (AMD EPYC).", "optB88-vdW single point on a slab in our DFT code, with a search for lower electronic states, 2 runs (96 to 108 atoms): 26 to 126 s each on 16 vCPUs (AMD EPYC, Intel Xeon).", "RPBE single point on a slab in our DFT code, with a search for lower electronic states, 2 runs (96 to 108 atoms): 19 to 46 s each on 16 vCPUs (AMD EPYC, Intel Xeon).", "searches for saddles and their ends with a learned potential, and not DFT (108 atoms): 44 s on one shared H100.", "rev-vdW-DF2 force constants of an adsorbate by finite differences in our DFT code, 2 runs (108 atoms): 837 to 1,511 s each on 16 vCPUs (AMD EPYC, Intel Xeon)."]}